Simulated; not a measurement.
{"formula": "Rb3Hg2Cl7", "space_group": "I4/mmm", "property": "spin–orbit splittings at the band edges", "method": {"name": "r²SCAN with spin–orbit coupling", "program": "dft", "known_error": "In our tests on 11 semiconductors with no atom heavier than tellurium, r²SCAN's split-off energies were typically 5% under the measured ones (in Carrier and Wei, arXiv:cond-mat/0403409), while its gaps are usually too narrow, and its spin splittings have had only one test against measurement (Sakano et al., arXiv:1205.3005)."}, "notes": ["The bands, and so the gap, were made self-consistent with spin–orbit coupling, with no atom moved.", "The crystal has an inversion, which with time reversal keeps every level twofold, so no band's spins are split.", "Coordinates of k are in the reciprocal axes of the conventional cell."], "caution": "The crystal's structure or ground state is in some doubt; see the notes after the results.", "structure": {"cell": {"a": 5.272, "c": 26.189}, "sites": [["Rb", "2a", 0, 0, 0], ["Rb", "4e", 0, 0, 0.1774], ["Hg", "4e", 0, 0, 0.3984], ["Cl", "2b", 0, 0, 0.5], ["Cl", "4e", 0, 0, 0.3003], ["Cl", "8g", 0, 0.5, 0.0947]], "relaxed_in": "r²SCAN+rVV10", "starting_structure": "a calculated one from the Alexandria database"}, "values": {"r²SCAN_gap_without_the_coupling_eV": 0.95, "r²SCAN_gap_with_the_coupling_eV": 0.89, "valence_top_at": "near k = (0.5, 0.5, 0.17)", "conduction_bottom_at": "Γ", "valence_spin_splitting_meV": 0, "valence_spin_splitting_coefficient_α_eV_Å": 0, "conduction_spin_splitting_meV": 0, "conduction_spin_splitting_coefficient_α_eV_Å": 0}, "ground_state": {"method": "r²SCAN+rVV10", "program": "dft", "energy_above_hull_meV_per_atom": 28, "magnetic_order": "none"}, "notes_on_the_results": {"notes": ["Without the coupling, the valence edge at the zone-boundary point k = (0.5, 0.5, 0) has three levels within 79 meV. With it, the second pair of levels there lies 7.9 meV lower than the first, and the third 89 meV lower. The closest fit to one threefold level has a split-off energy of 14 meV. That doesn't count as a value, since the fit misses one of the levels by 5.3 meV.", "Without the coupling, the conduction edge isn't a threefold level that lies clear of the other bands, so it gets no split-off energy.", "The remaining notes are on the crystal's structure and ground state.", "At its size, the gap in r²SCAN+rVV10 is typically 20 to 40% too narrow, by our tests, and can be under half the real one."]}, "run_times": {"this_property": ["r²SCAN single point, 2 runs (12 atoms): 8 s (25 k-points) and 14 s (100 k-points) on 4 vCPUs (Intel Xeon).", "r²SCAN single point with band energies (12 atoms, 72 k-points, bands at 56 k-points): 9 s on 16 vCPUs (Intel Xeon).", "r²SCAN single point with band energies (12 atoms, 72 k-points, bands at 16 k-points): 15 s on 4 vCPUs (Intel Xeon).", "r²SCAN+SOC single point with band energies (12 atoms, 49 k-points, with a search for the band edges over many further k-points): 29 s on 16 vCPUs (Intel Xeon).", "Together these used 13 vCPU-minutes."]}}